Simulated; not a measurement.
{"formula": "RbMg4As2P", "space_group": "P4/mmm", "property": "refractive index and optical absorption", "method": {"name": "r²SCAN+rVV10 by independent particles, moved to HSE06's gap, without excitons, local fields, phonons or spin–orbit coupling", "program": "dft", "known_error": "In our tests on 54 crystals with direct gaps over 1.2 eV, it missed the refractive index measured below the gap by 3% on average, while Abbe numbers were about a quarter too high, and absorption near the edge was often only half the measured."}, "notes": ["The onsets share the error of HSE06's gap. In our tests on 150 semiconductors to which it gave 1 to 4 eV, HSE06 missed the measured gap by 0.3 eV on average, and was up to about 1 eV too narrow in ionic ones.", "The remaining notes are on the crystal's structure and ground state.", "The gap in r²SCAN+rVV10 is typically 20 to 30% too narrow, by our tests."], "caution": "Some of these results are doubtful; see the notes after them.", "structure": {"cell": {"a": 4.398, "c": 10.332}, "sites": [["Rb", "1a", 0, 0, 0], ["Mg", "4i", 0, 0.5, 0.3428], ["As", "2h", 0.5, 0.5, 0.2106], ["P", "1b", 0, 0, 0.5]], "relaxed_in": "r²SCAN+rVV10", "starting_structure": "a calculated one, made by putting other elements into a structure from the Materials Project or the Crystallography Open Database and relaxing it with the learned potential PET-OMat"}, "values": {"refractive_index_at_long_wavelengths": 2.6, "electronic_permittivity": 6.77, "refractive_index_at_589_nm": 2.92, "refractive_index_at_589_nm_by_polarisation": {"across c": 2.93, "along c": 2.91}, "birefringence_at_long_wavelengths": 0.016, "birefringence_at_589_nm": 0.023, "abbe_number": null, "onset_of_direct_absorption_at_1_per_μm_eV": 2.19, "onset_above_band_gap_eV": 0.35, "onset_of_direct_absorption_at_10_per_μm_eV": 3.14, "direct_absorption_at_589_nm_per_μm": 0.6, "efficiency_of_an_ideal_solar_cell_0.5_μm_thick_by_direct_absorption_percent": 15.4}, "ground_state": {"method": "r²SCAN+rVV10", "program": "dft", "energy_above_hull_meV_per_atom": 26, "magnetic_order": "none"}, "notes_on_the_results": {"notes": ["Every transition is moved up by 0.28 eV, which makes the least direct gap 1.95 eV, as in HSE06. The band gap in HSE06 is 1.84 eV, and without phonons nothing is absorbed between the two.", "The transition across r²SCAN+rVV10's least direct gap, at Γ, is weak: its Kane energy 2|p|²/m is 0.16 eV, as a mean over polarisations (0.00 across c and 0.49 along c). The first transition at that point whose mean Kane energy is 1 eV or more lies 0.57 eV higher.", "Up to 9 eV, the mean ε₂, smoothed by 0.1 eV, has a peak of 17 at 4.6 eV.", "Light of 589 nm lies above the direct gap, so the index there is the real part of a complex one, which we haven't tested and which can change fast with the wavelength. The mean index rises by 0.2531 from 656 to 486 nm, for an Abbe number of 7.6, which doesn't count, since the crystal absorbs at or near those wavelengths.", "Sunlight (AM1.5G) offers 18.6 mA/cm² above the band gap of 1.84 eV, of which a film 500 nm thick on a mirror, with no reflection at its front, absorbs 11.0 by direct transitions. With only the radiative loss of a perfect absorber with that gap, a film's efficiency would be 15.4%."]}, "run_times": {"this_property": ["HSE06 single point with band energies (8 atoms, 64 k-points, bands at 2 k-points): 7 s on 16 vCPUs (AMD EPYC).", "r²SCAN+rVV10 single point with independent-particle optics (8 atoms, 100 k-points, 50-point k-mesh for the optics, 79 bands, k·p interpolation between the k-points): 85 s on 4 vCPUs (Intel Xeon).", "r²SCAN+rVV10 single point with independent-particle optics (8 atoms, 100 k-points, 1 k-point for the optics, 15 empty bands): 17 s on 4 vCPUs (Intel Xeon).", "Together these used 8.7 vCPU-minutes."]}}